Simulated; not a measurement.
{"material": "amorphous Sn₇₁Ga₂₉ oxide", "family": "amorphous oxide semiconductors", "design": {"base": "Sn", "second": "Ga", "second_percent": 29, "third": null, "third_percent": 0, "fourth": null, "fourth_percent": 0}, "nominal_atomic_percent": {"Ga": 10.16, "O": 64.97, "Sn": 24.87}, "method": "One cell of this glass, which learned potentials quenched from the melt and DFT then relaxed. One cell's values scatter about the glass's. Springs kept the hot anions from pairing. So fast a quench leaves more disorder than a real glass has, and the composition may really crystallise or unmix. VASP then calculated the cells in r²SCAN+rVV10 at one k-point, without spin. A cell counts as relaxed if no force is over 0.15 eV/Å. A learned potential proposes how the ions follow a strain or a field, and directions in which it slides are pinned. That can leave one cell's modulus a fifth too high. The moduli are Voigt's averages, an upper bound. Neighbours are counted within 1.32 times the cation's usual distance to its three nearest anions, and their means are over the cations. The mean bond length averages each kind of bond's median. The formation energy is from the elements' crystals and molecules, whose runs had their own cutoff and k-meshes, with no correction. The electrons' responses are plain r²SCAN's. ε∞ is from our DFT code, by perturbation theory on a 3×3×3 mesh, with the cells as VASP had relaxed them. The ions' part of κ is VASP's, with Born charges from a finite field at one k-point. The spectrum is VASP's, of independent electrons on a 3×3×3 mesh, with the empty bands raised by HSE06's shift. Tauc's line is fitted where α is 30,000 to 200,000 per cm, and no gap is given where it ends well below the cells' lowest transitions. The index is at 633 nm, from our DFT code's ε∞, with that spectrum's dispersion.", "check_against_measurements": {"summary": "Against measurements on dense films and bulk glasses of oxides and oxynitrides, this method's mean error, and its root-mean-square error in a change, were: density 1% low and 5% (45 cases); Young's modulus 18% low and 21% (29 cases); index 1% high and 3% (34 cases); dielectric constant κ 3% low and 37% (76 cases); Tauc gap 13% low and 23% (31 cases, and 1 with no value). Over amorphous materials of all sorts, they were 1% high and 2% for 50 bond lengths, and 1% high and 13% for 53 coordination numbers. No formation energy or thermal conductivity was compared. Those cases had ε∞ from VASP's finite field at one k-point, so the index and κ with our DFT code's ε∞ haven't been compared with measurements.", "properties": {"density": {"bar": "met", "least_change_taken_as_resolved": "12%"}, "Young's modulus": {"bar": "missed, with an error in a change of 21% (23% among films), against a bar of 11% and 64% for predicting no change", "least_change_taken_as_resolved": "26%"}, "refractive index": {"bar": "missed, with an error in a change of 4.1% among films, against a bar of 3.5% and 19% for predicting no change", "least_change_taken_as_resolved": "7%"}, "dielectric constant κ": {"bar": "missed, with an error in a change of 37% (45% among films), against a bar of 15% and 90% for predicting no change", "least_change_taken_as_resolved": "57%"}, "mean bond length": {"bar": "missed, with an error in a change of 2.7% among films, against a bar of 2% and 22% for predicting no change", "least_change_taken_as_resolved": "4%"}, "mean coordination number": {"bar": "missed, with an error in a change of 13% (15% among films), against a bar of 10% and 69% for predicting no change", "least_change_taken_as_resolved": "17%"}}}, "atoms_in_the_cell": {"Ga": 10, "O": 65, "Sn": 25}, "density_g_per_cm3": 6.236, "youngs_modulus_gpa": 131.365, "mean_coordination": 5.571, "mean_bond_length_angstrom": 2.024, "formation_energy_ev_per_atom": -1.771, "static_dielectric_constant": 15.013, "refractive_index": 2.102, "bulk_modulus_gpa": 113.855, "shear_modulus_gpa": 50.227, "electronic_dielectric_constant": 4.205, "hse06_gap_between_levels_at_gamma_ev": 2.379, "failures": [], "structure_from_the_learned_potential": {"cubic_cell_side_angstrom": 10.801, "positions_angstrom": {"Ga": [[4.94, 0.949, 10.482], [8.892, 10.372, 8.28], [10.239, 6.537, 7.889], [4.968, 8.771, 0.788], [8.266, 2.092, 10.11], [3.09, 9.178, 5.255], [8.883, 3.241, 5.497], [3.299, 3.973, 4.994], [0.69, 6.036, 1.501], [3.28, 0.665, 1.937]], "O": [[8.142, 1.437, 5.725], [7.864, 4.736, 6.092], [0.427, 7.531, 2.561], [1.469, 8.352, 4.736], [9.509, 5.857, 1.51], [7.335, 6.77, 3.359], [10.596, 3.014, 6.256], [0.571, 9.766, 1.015], [4.521, 8.793, 4.28], [9.665, 9.281, 3.507], [8.837, 8.543, 1.047], [7.07, 9.749, 7.684], [4.741, 7.126, 1.668], [6.887, 3.114, 3.396], [2.198, 10.54, 6.073], [1.81, 1.635, 1.239], [6.923, 6.397, 10.265], [1.266, 7.049, 10.721], [8.759, 8.944, 9.373], [6.658, 1.193, 0.307], [8.996, 0.546, 0.27], [2.315, 3.218, 8.933], [4.773, 1.147, 8.667], [3.415, 8.217, 6.944], [7.463, 9.183, 4.958], [6.177, 9.428, 2.191], [8.141, 4.042, 9.033], [10.291, 2.323, 9.835], [9.548, 6.772, 4.547], [10.3, 1.864, 1.927], [4.21, 2.304, 0.754], [7.902, 0.466, 3.012], [0.61, 8.072, 8.362], [6.066, 2.763, 7.213], [2.042, 2.73, 3.996], [9.568, 6.644, 9.692], [0.199, 4.866, 8.825], [5.953, 6.621, 7.735], [4.785, 1.076, 3.026], [9.926, 10.083, 6.75], [4.559, 4.516, 6.635], [1.022, 1.269, 7.55], [0.744, 4.315, 0.72], [5.205, 4.301, 9.232], [10.687, 10.414, 9.38], [4.011, 10.374, 0.582], [2.894, 6.048, 8.426], [3.242, 5.123, 0.488], [8.448, 7.177, 7.313], [8.089, 1.23, 8.466], [2.502, 9.859, 9.034], [9.622, 3.418, 3.814], [8.259, 3.365, 0.718], [2.966, 2.631, 6.259], [2.779, 5.783, 5.174], [5.924, 4.797, 1.51], [0.058, 0.526, 4.371], [2.504, 10.41, 3.237], [4.392, 4.291, 3.535], [0.328, 5.857, 6.486], [5.659, 6.466, 5.15], [6.392, 9.243, 10.422], [5.329, 0.393, 5.68], [4.411, 7.658, 10.042], [1.069, 5.138, 3.142]], "Sn": [[7.594, 10.218, 1.033], [10.435, 8.444, 10.389], [0.868, 3.201, 2.45], [5.468, 6.048, 3.155], [9.1, 7.46, 2.699], [4.092, 2.951, 7.964], [6.66, 4.605, 7.746], [2.717, 7.943, 9.005], [4.144, 6.432, 6.602], [1.908, 4.956, 9.899], [0.824, 6.438, 4.715], [6.482, 0.831, 7.185], [0.208, 0.836, 0.257], [7.053, 8.02, 8.863], [8.556, 5.205, 10.662], [1.029, 10.074, 7.696], [7.696, 6.951, 5.444], [0.321, 3.001, 8.18], [8.48, 2.4, 2.535], [0.791, 9.526, 3.104], [5.303, 2.935, 2.268], [5.006, 5.758, 10.745], [9.007, 10.573, 4.901], [5.825, 10.265, 4.01], [1.353, 1.548, 5.53]]}}, "structure_relaxed_by_dft": {"cubic_cell_side_angstrom": 10.78, "positions_angstrom": {"Ga": [[4.934, 0.933, 10.467], [8.881, 10.362, 8.266], [10.215, 6.521, 7.866], [4.948, 8.749, 0.793], [8.25, 2.101, 10.087], [3.101, 9.184, 5.226], [8.862, 3.24, 5.469], [3.293, 3.97, 4.984], [0.707, 6.029, 1.503], [3.274, 0.681, 1.941]], "O": [[8.13, 1.434, 5.711], [7.856, 4.734, 6.071], [0.448, 7.53, 2.566], [1.445, 8.362, 4.761], [9.499, 5.852, 1.515], [7.319, 6.747, 3.338], [10.582, 3.016, 6.222], [0.571, 9.754, 1.023], [4.53, 8.747, 4.254], [9.637, 9.275, 3.487], [8.824, 8.526, 1.044], [7.043, 9.718, 7.653], [4.693, 7.104, 1.674], [6.879, 3.119, 3.415], [2.219, 10.541, 6.071], [1.797, 1.641, 1.243], [6.915, 6.398, 10.261], [1.281, 7.051, 10.697], [8.735, 8.927, 9.358], [6.644, 1.22, 0.347], [8.978, 0.528, 0.234], [2.307, 3.209, 8.913], [4.764, 1.133, 8.646], [3.422, 8.223, 6.939], [7.454, 9.143, 4.944], [6.175, 9.386, 2.183], [8.122, 4.038, 9.013], [10.264, 2.318, 9.807], [9.534, 6.768, 4.548], [10.266, 1.832, 1.922], [4.188, 2.291, 0.765], [7.881, 0.461, 3.011], [0.616, 8.051, 8.33], [6.048, 2.752, 7.173], [2.039, 2.719, 3.978], [9.562, 6.634, 9.684], [0.187, 4.854, 8.808], [5.932, 6.604, 7.741], [4.797, 1.072, 3.028], [9.907, 10.042, 6.727], [4.547, 4.513, 6.623], [0.994, 1.257, 7.535], [0.731, 4.303, 0.719], [5.203, 4.275, 9.223], [10.679, 10.39, 9.357], [3.986, 10.345, 0.59], [2.894, 6.033, 8.41], [3.231, 5.102, 0.489], [8.43, 7.156, 7.305], [8.046, 1.228, 8.451], [2.503, 9.853, 9.022], [9.625, 3.421, 3.779], [8.257, 3.372, 0.725], [2.959, 2.627, 6.257], [2.786, 5.794, 5.153], [5.927, 4.788, 1.503], [0.067, 0.523, 4.364], [2.52, 10.379, 3.249], [4.381, 4.281, 3.515], [0.338, 5.817, 6.472], [5.658, 6.449, 5.152], [6.368, 9.258, 10.39], [5.299, 0.352, 5.673], [4.412, 7.638, 10.014], [1.077, 5.126, 3.15]], "Sn": [[7.583, 10.196, 1.03], [10.414, 8.432, 10.373], [0.829, 3.197, 2.46], [5.45, 6.042, 3.154], [9.085, 7.45, 2.698], [4.085, 2.951, 7.956], [6.646, 4.592, 7.719], [2.713, 7.933, 8.989], [4.137, 6.433, 6.596], [1.893, 4.949, 9.878], [0.828, 6.437, 4.712], [6.439, 0.816, 7.181], [0.209, 0.835, 0.249], [7.03, 8.011, 8.847], [8.544, 5.204, 10.646], [1.034, 10.044, 7.669], [7.683, 6.951, 5.435], [0.316, 2.997, 8.152], [8.453, 2.394, 2.527], [0.789, 9.522, 3.106], [5.307, 2.929, 2.261], [4.996, 5.738, 10.722], [8.992, 10.552, 4.897], [5.827, 10.236, 3.994], [1.356, 1.548, 5.522]]}}, "run_times": ["r²SCAN response to a field in our DFT code, 4 runs (97 to 100 atoms): 25 to 29 s each on one H100."]}